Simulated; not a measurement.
{"step": "Hdmap* → dmap* + H*", "abbreviations": {"Hdmap": "1-dimethylamino-2-propanol, C5H13NO", "dmap": "1-dimethylamino-2-propoxide, C5H12NO"}, "face": "θ-CuAl₂(001)", "about": "Part of a network of reactions for the thermal atomic layer deposition of CuAl2 on itself. The slab was cut from the crystal at rev-vdW-DF2's lattice (a = 6.044, c = 4.870 Å), and is 7.1 Å thick, with its lowest 55% of atoms held and Al outermost. In rev-vdW-DF2 it had the lowest surface energy of 29 endings of 9 low-index faces that aren't polar, each in its smallest cell, at chemical potentials midway between those of the film's equilibria with its two neighbouring solids. In rev-vdW-DF2's tests of this slab with Cl, CO and an adatom, a finer k-mesh than the energies' moved an energy of adsorption by up to 0.07 eV (5.8%), a wider cell (where the site was the same) by 0.02 eV (1.8%), and more held layers by 0.10 eV (8.0%), where the percentages are of those energies' mean size. The film is taken to be this form of the crystal, though it may grow in another, or be amorphous.", "method": "Plane-wave PAW DFT in our DFT code. rev-vdW-DF2 made the structures and vibrations, from starts that learned potentials proposed, and r²SCAN+rVV10, optB88-vdW and RPBE are single points on those structures. optB88-vdW is close kin to rev-vdW-DF2, so their agreement shows little, and RPBE has no dispersion, so it binds large fragments too weakly. A star marks what is adsorbed. Each fragment is alone in its cell on a clean face, where a film that grows is crowded and rough. Energies are electronic, with no zero-point energy unless they say so. The slab is Al64Cu24, with its lowest 48 atoms held, in a cell of 1.46 nm² by 25 Å, with a dipole correction. Its k-mesh is 3×3 for structures and 3×3 for energies, which are extrapolated from a Gaussian smearing of 0.2 eV. Each energy had a search for lower electronic states. rev-vdW-DF2's also tested for a magnet, and the other methods have spin only where it found one. Wavenumbers are with the slab held still, so by the reduced mass the stretch of a bond to one of its atoms is too low, by up to about half where that atom is much the lighter. Reactants and products are each at their lowest found, and apart, from runs that aren't among those timed here. Free molecules and solids were relaxed in rev-vdW-DF2 too, in cells and meshes of their own, and each method has one cutoff for them and the slab. Atoms count as bonded within 1.22 times the sum of their covalent radii plus 0.1 Å, and hollows of different stacking aren't told apart.", "search": "The learned potential PET-MAD began 18 scans and 40 guesses with the bonds half made, and refined the lowest, which it also tried at 24 other places. Another learned potential climbed from 32 copies of the lowest tops. DFT tried 3 of the lowest paths, and a lower one may exist. Moves between sites and conformers are taken to be faster than the step. One calculator jumped between all these structures, which is the likely cause of any warning on its trajectory's energy.", "known_errors": ["Against 15 barriers of small molecules on Ru, Rh, Ir and NiAl, derived from measurements (three are those of functionals that match molecular beams, one of them RPBE), the mean absolute error was 0.41 eV (46% of the mean size) in rev-vdW-DF2, 0.50 (55%) in r²SCAN+rVV10, 0.35 (39%) in optB88-vdW and 0.16 (18%) in RPBE. On average rev-vdW-DF2 put the 7 from the gas 0.56 eV (77%) too low, the 5 splittings on the surface 0.29 eV (31%) too low and the 3 recombinations 0.28 eV (22%) too high. In rev-vdW-DF2, 29 differences between them of over 0.2 eV (0.87 on average) were 58% off, and 86% had the right sign. So rev-vdW-DF2 missed our pass mark (0.2 eV and 25%, with differences under 50% off and 85% right in sign). RPBE met it. Trends between faces are barely tested. No measured case had a halogen, a precursor or a large ligand, or was on Mo or a silicide.", "A random 162 steps were searched again on PET-MAD alone, about three times as hard and from another seed. In rev-vdW-DF2 its top was over 0.1 eV lower (about 14% of a typical barrier) in 24, and that much higher in 11. Only 10 of the lower ones were converged saddles that lead to the products, and those were at most 0.5 eV lower.", "As a test of the program alone, VASP made r²SCAN+rVV10 single points on the same structures for 1099 steps of smaller fragments without spin. Its barriers differed from our DFT code's by a mean 0.004 eV (0.6% of their mean size), and by at most 0.03."], "outcome": "The top is a saddle that was converged on DFT's forces, with a negative curvature along its mode. DFT relaxations from its two sides gave the structures before and after it. Those could stop at 0.05 eV/Å, so either may be a shelf and no true minimum.", "top_above_the_reactants_eV": {"rev-vdW-DF2": 0.24, "r²SCAN+rVV10": 0.26, "optB88-vdW": 0.22, "RPBE": 0.3, "range": "0.08 eV, 31% of their mean size (0.04 eV without RPBE)"}, "top_above_the_free_molecule_eV": {"rev-vdW-DF2": -1.03, "r²SCAN+rVV10": -1.14, "optB88-vdW": -1.12, "RPBE": 0.21, "range": "1.35 eV, 154% of their mean size (0.11 eV without RPBE)", "signs": "differ, but only by RPBE's"}, "reaction_energy_eV": {"rev-vdW-DF2": -1.27, "r²SCAN+rVV10": -1.42, "optB88-vdW": -1.41, "RPBE": -1.08, "range": "0.34 eV, 26% of their mean size (0.15 eV without RPBE)", "signs": "agree"}, "rates": {"about": "By transition-state theory, at kT/h over the highest in free energy of the top and the two sides, with no tunnelling, diffusion or count of equivalent paths. Where two fragments meet, a constant is per site, and is to be multiplied by both coverages. The adsorbate's atoms vibrate harmonically on a rigid slab, with imaginary modes and those under 50 cm⁻¹ raised to that, which understates the entropy of what is loosely bound.", "°C": [200, 300, 400], "forward": {"rev-vdW-DF2_zero_point_change_to_the_top_eV": -0.18, "rev-vdW-DF2_prefactor_over_the_top_at_300_°C_per_s": "4.7e+12", "log10_rate_constant_per_s": {"rev-vdW-DF2": [12.0, 12.1, 12.3], "r²SCAN+rVV10": [11.7, 11.9, 12.1], "optB88-vdW": [12.1, 12.2, 12.4], "RPBE": [11.3, 11.6, 11.8], "range": [0.8, 0.6, 0.6], "range_without_RPBE": [0.4, 0.3, 0.3]}}, "backward": {"rev-vdW-DF2_zero_point_change_to_the_top_eV": -0.06, "rev-vdW-DF2_prefactor_over_the_top_at_300_°C_per_s": "4.5e+12", "log10_rate_constant_per_s": {"rev-vdW-DF2": [-2.8, -0.1, 1.8], "r²SCAN+rVV10": [-4.7, -1.6, 0.5], "optB88-vdW": [-4.2, -1.2, 0.9], "RPBE": [-1.5, 1.0, 2.7], "range": [3.2, 2.6, 2.2], "range_without_RPBE": [1.9, 1.5, 1.3]}}, "from_the_gas": {"about": "Of an ideal gas that is trapped at every collision, and then either leaves or takes this step, on 15 sites a nm².", "collisions_per_site_and_s_at_10_Pa": [8000.0, 7200.0, 6700.0], "log10_chance_per_collision": {"rev-vdW-DF2": [0.0, 0.0, 0.0], "r²SCAN+rVV10": [0.0, 0.0, 0.0], "optB88-vdW": [0.0, 0.0, 0.0], "RPBE": [-7.2, -6.9, -6.7], "range": [7.2, 6.9, 6.7], "range_without_RPBE": [0.0, 0.0, 0.0]}}}, "in_rev-vdW-DF2": {"apart": {"Hdmap*": "O to 1 Al; N to 1 Al", "dmap*": "O to 2 Al; N to 1 Al", "H*": "H to 1 Al"}, "along_the_path": {"before": {"eV_against_the_top_on_the_structures_mesh": -0.24, "parting_O7–H8_Å": 1.01, "bonded": "O to 1 Al; N to 1 Al"}, "top": {"eV_against_the_top_on_the_structures_mesh": 0.0, "parting_O7–H8_Å": 1.31, "bonded": "O to 1 Al; N to 1 Al"}, "after": {"eV_against_the_top_on_the_structures_mesh": -0.99, "parting_O7–H8_Å": 2.65, "bonded": "O to 1 Al; H to 2 Al; N to 1 Al"}}, "at_the_top": {"bonds_to_the_slab_Å": {"O7–Al(s)": [1.89], "N12–Al(s)": [2.24]}, "own_bonds_Å": {"C1–C5": 1.52, "C5–O7": 1.44, "C5–C9": 1.54, "C9–N12": 1.5, "N12–C13": 1.49, "N12–C17": 1.48}, "bader_charge_e": -1.04, "bader_charges_e": {"C1": 0.03, "C5": 0.47, "O7": -1.22, "C9": 0.28, "N12": -1.08, "C13": 0.28, "C17": 0.28}, "work_function_eV": {"clean": 4.06, "with_it": 3.15}, "largest_move_of_a_slab_atom_Å": 0.48, "wavenumbers_cm-1": "1258i 61 69 93 131 153 199 201 228 245 276 285 305 354 418 437 460 513 554 718 813 847 905 918 976 994 1031 1073 1074 1089 1121 1147 1163 1210 1269 1297 1327 1356 1366 1383 1405 1419 1424 1428 1434 1441 1446 1448 2840 2890 2900 2905 2938 2974 2982 2994 3010 3013 3018 3023", "structure_Å": "C1 0.00 0.00 3.97; H2 0.59 0.59 4.69; H3 -0.86 0.60 3.65; H4 -0.38 -0.90 4.49; C5 0.85 -0.39 2.78; H6 1.22 0.53 2.27; O7 0.01 -1.09 1.84; H8 -0.81 -0.24 1.29; C9 2.04 -1.28 3.17; H10 1.82 -2.32 2.86; H11 2.16 -1.28 4.27; N12 3.36 -0.90 2.58; C13 3.78 0.40 3.16; H14 3.10 1.20 2.86; H15 4.78 0.66 2.79; H16 3.80 0.33 4.27; C17 4.35 -1.92 2.99; H18 5.34 -1.65 2.61; H19 4.39 -1.99 4.10; H20 4.06 -2.90 2.57; Al(s) 0.62 -1.73 0.17; Al(s) 3.48 -0.77 0.35"}}, "notes": ["No barrier was sought between the gas and its adsorbed state."], "run_times": ["a search for a fragment's poses with the learned potential PET-MAD (108 atoms): 735 s on 16 vCPUs (Intel Xeon).", "a search for a step's saddles with the learned potential PET-MAD (108 atoms): 1,027 s on 16 vCPUs (Intel Xeon).", "rev-vdW-DF2 search for a saddle and its ends in our DFT code, with the learned potential PET-MAD choosing the steps (108 atoms): 2,923 s on 16 vCPUs (Intel Xeon).", "rev-vdW-DF2 relaxation of a slab in our DFT code (88 atoms): 45 s on 16 vCPUs (AMD EPYC).", "rev-vdW-DF2 single point on a slab in our DFT code, with a search for lower electronic states, 3 runs (88 to 108 atoms): 29 to 243 s each on 16 vCPUs (AMD EPYC).", "r²SCAN+rVV10 single point on a slab in our DFT code, with a search for lower electronic states, 2 runs (88 to 108 atoms): 112 to 202 s each on 16 vCPUs (AMD EPYC).", "optB88-vdW single point on a slab in our DFT code, with a search for lower electronic states, 2 runs (88 to 108 atoms): 32 to 50 s each on 16 vCPUs (AMD EPYC).", "RPBE single point on a slab in our DFT code, with a search for lower electronic states, 2 runs (88 to 108 atoms): 34 to 99 s each on 16 vCPUs (AMD EPYC, Intel Xeon).", "searches for saddles and their ends with a learned potential, and not DFT (108 atoms): 20 s on one shared H100.", "rev-vdW-DF2 force constants of an adsorbate by finite differences in our DFT code, 4 runs (108 atoms): 667 to 1,235 s each on 16 vCPUs (AMD EPYC, Intel Xeon)."]}